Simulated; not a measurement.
{"formula": "Sr2GaTaO6", "space_group": "C2/m", "property": "orbital make-up of the electronic states", "method": {"name": "r²SCAN, with Löwdin's projections of the states", "program": "our DFT code", "known_error": "In our tests on 61 crystals, our DFT code and VASP agreed within 0.05 eV on a centre and 1 point on a share nine times in ten, but another choice of orbitals often changes a share by 10 to 60% of itself, and typically moves a centre by 0.1 eV, or by 0.3 for an early metal's d and 0.7 for a metal's p."}, "notes": ["Our DFT code projects the states on free atoms' orbitals, made orthogonal by Löwdin's method, and our own script averages over energy, so counts and shares are approximate.", "A shell's centre is the mean energy of the middle 80% of its filled states, over all its element's atoms, and its marks are the means around their 10% and 90% points. Its count includes its share of the bonds, so a formally empty shell has one too.", "What a shell has below the lowest energy that is counted, as in the 2s bands of N, O and F, is left out, so its count can be short.", "Energies are from the valence-band top, and states are counted down to −12 eV, or −17 for Ga 4s. A shell may have gaps between its marks, so its centre is a mean and needn't be a level. Weight in a distant band can pull a mark far out, and the centre too.", "The shares of the highest filled and the lowest empty state are means over any states that are degenerate with them. Those within 0.3 eV can differ, since a flatter band nearby can outweigh that state.", "The rest of the states lies in shells that aren't named, such as most elements' outer s, or in no orbital, as between the atoms. Most metals' empty p shells aren't projected on, so their neighbours' counts and shares take in part of that weight.", "The empty d shell of Sr is projected on for the shares, and not for the counts.", "The d shell of Sr is wide enough to take in part of the neighbours' states, so its weight in the filled states can be too high.", "These states are calculated without spin–orbit coupling, which would split Ta 5d.", "The remaining notes are on the crystal's structure and ground state.", "In a wide-gap oxide of Ti, V, Nb, Ta, Mo or W, the gap in r²SCAN is typically 0 to 15% below the measured edge of absorption, by our tests."], "values": {"filled_shells": {"Ga 4s": {"electrons_per_atom": 0.5, "centre_eV": -6.21, "lower_mark_eV": -6.6, "upper_mark_eV": -4.6}, "Ga 4p": {"electrons_per_atom": 0.7, "centre_eV": -3.95, "lower_mark_eV": -4.8, "upper_mark_eV": -1.8}, "Ta 5d": {"electrons_per_atom": 2.4, "centre_eV": -3.57, "lower_mark_eV": -5.0, "upper_mark_eV": -2.3}, "O 2p": {"electrons_per_atom": 5.1, "centre_eV": -2.05, "lower_mark_eV": -4.5, "upper_mark_eV": -0.5}}, "shares_within_0.3_eV_of_the_valence_band_top_percent": {"O 2p": 97, "Sr 4d": 2, "the rest": 1}, "shares_within_0.3_eV_of_the_conduction_band_bottom_percent": {"Ta 5d": 67, "O 2p": 18, "Sr 4d": 9, "Ga 4p": 1, "the rest": 5}, "shares_of_the_highest_filled_state_percent": {"O 2p": 98, "Sr 4d": 1, "the rest": 1}, "shares_of_the_lowest_empty_state_percent": {"Ta 5d": 61, "O 2p": 21, "Sr 4d": 11, "the rest": 7}}, "structure": {"cell": {"a": 9.651, "b": 5.574, "c": 5.592, "beta": 125.39}, "sites": [["Sr", "4i", 0.2503, 0, 0.7515], ["Ga", "2a", 0, 0, 0], ["Ta", "2d", 0, 0.5, 0.5], ["O", "4i", 0.25, 0, 0.2885], ["O", "8j", 0.0197, 0.25, 0.7695]], "relaxed_in": "r²SCAN", "starting_structure": "a calculated one from the Alexandria database"}, "ground_state": {"method": "r²SCAN", "program": "our DFT code", "energy_above_hull_meV_per_atom": 0, "magnetic_order": "none"}, "run_times": {"this_property": ["Our DFT code, r²SCAN single point with density of states, 2 runs (10 atoms, 7×7×7 k-mesh, 14×14×14 k-mesh for the density of states): 21 to 29 s each on 16 vCPUs (AMD EPYC).", "Of these, the runs added for the analysis of the shells (methods run: r²SCAN) used 5.6 vCPU-minutes.", "Of these, the runs added for the analysis of the band edges (methods run: r²SCAN) used 7.7 vCPU-minutes.", "A calculation may also rest on runs that weren't added for it."]}}